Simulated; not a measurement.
{"formula": "CsBiCdTe3", "space_group": "Cmcm", "property": "lattice thermal conductivity", "of": {"temperature_K": 300}, "method": {"name": "harmonic phonons by finite displacements in r²SCAN+rVV10", "program": "Our DFT code for the forces and phonopy 4.13 for the interpolation, with our own scripts for the force constants and sums", "known_error": "In our tests of r²SCAN, 11 of 136 crystals with a measured structure had an imaginary mode, and in 7 crystals whose lowest mode was at 20i to 73i cm⁻¹, VASP's lay within 9 cm⁻¹ of it."}, "notes": ["Wavevectors q are in the reciprocal axes of the conventional cell.", "The vibrations are calculated without spin–orbit coupling, which can shift them with such heavy atoms.", "The remaining notes are on the crystal's structure and ground state.", "The ground state's two gaps alone don't show whether spin–orbit coupling has inverted the bands.", "Without spin–orbit coupling, the gap in r²SCAN+rVV10 of a compound of Pb, Bi or Po can be far wider than the real one, as it is in PbTe and Bi₂Te₃.", "With spin–orbit coupling a gap in r²SCAN+rVV10 is usually too narrow, unless the bands are inverted, so it needn't be nearer the real one than the gap without."], "caution": "Some of these results are doubtful; see the notes after them.", "structure": {"cell": {"a": 4.581, "b": 16.568, "c": 11.889}, "sites": [["Cs", "4c", 0, 0.2528, 0.25], ["Bi", "4a", 0, 0, 0], ["Cd", "4c", 0, 0.544, 0.25], ["Te", "4c", 0, 0.9379, 0.25], ["Te", "8f", 0, 0.3717, 0.5445]], "relaxed_in": "r²SCAN+rVV10", "starting_structure": "a calculated one, made by putting other elements into a structure from the Materials Project or the Crystallography Open Database and relaxing it with the learned potential PET-OMat"}, "values": {"conductivity_W_per_m_K": null}, "ground_state": {"method": "r²SCAN+rVV10", "program": "our DFT code", "energy_above_hull_meV_per_atom": 0, "magnetic_order": "none"}, "notes_on_the_results": {"notes": ["No conductivity was calculated, since the Boltzmann equation needs every phonon to be real.", "There are imaginary modes at 1 of the 6 wavevectors that were calculated. The lowest calculated mode is 14i cm⁻¹ at q = (1/2, 1/2, 0). It has 93% of its kinetic energy on Bi. Bi moves furthest. So the crystal would probably distort at 0 K, unless zero-point motion prevents it. Heat can make such a structure stable, which harmonic phonons can't show."]}, "run_times": {"this_property": ["Our DFT code, r²SCAN+rVV10 single point, 56 runs: from 17 s (12 atoms, 64 k-points) to 2.2 min (24 atoms, 32 k-points) on 16 vCPUs (Intel Xeon), summing to 43 min.", "Our DFT code, r²SCAN DFPT permittivity and Born charges with their ground state (12 atoms, 81 k-points, 375-point k-mesh for the density and further k-points of its own for the field's response): 5.2 min on 16 vCPUs (Intel Xeon).", "phonopy, phonon spectrum and thermal properties from given force constants (12 atoms): 5 s on 4 vCPUs (Intel Xeon).", "phonopy, phonon density of states from given force constants (12 atoms): 2 s on 4 vCPUs (Intel Xeon).", "Together these used 13 vCPU-hours."]}}